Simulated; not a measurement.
{"formula": "RbCaFe2Br8", "space_group": "P-1", "property": "refractive index and optical absorption", "method": {"name": "r²SCAN+U+rVV10 by independent particles, moved to HSE06's gap, without excitons, local fields, phonons or spin–orbit coupling", "program": "dft", "known_error": "We have no test on magnets, and in our tests on 54 other crystals with direct gaps over 1.2 eV, it missed the refractive index measured below the gap by 3% on average."}, "notes": ["In a magnet one shift for all transitions is crude, and those within an ion's own shell, which colour many such crystals, are missing.", "The onsets share the error of HSE06's gap. In our tests on 44 magnetic insulators of 3d metals, HSE06 missed the measured gap, mostly an edge of absorption, by 0.7 eV on average, and was usually too wide.", "The remaining notes are on the crystal's structure and ground state.", "In our tests on five chlorides and bromides, the gap in r²SCAN with a U was up to 1.5 eV too narrow.", "r²SCAN+U+rVV10 can choose the wrong magnetic order, or give one to a crystal that really has none.", "With a U, an order of the d orbitals can distort a crystal far more than it really does."], "caution": "Some of these results are doubtful; see the notes after them.", "values": {"refractive_index_at_long_wavelengths": 1.87, "electronic_permittivity": 3.49, "refractive_index_at_589_nm": 1.98, "refractive_index_at_589_nm_by_polarisation": {"at 9° from a": 1.95, "nearly perpendicular to the ab plane": 1.97, "at 10° from b": 2.02}, "birefringence_at_long_wavelengths": 0.026, "birefringence_at_589_nm": 0.071, "abbe_number": null, "onset_of_direct_absorption_at_1_per_μm_eV": 2.33, "onset_above_band_gap_eV": 0.85, "onset_of_direct_absorption_at_10_per_μm_eV": 3.13, "direct_absorption_at_589_nm_per_μm": 0, "efficiency_of_an_ideal_solar_cell_0.5_μm_thick_by_direct_absorption_percent": 12.3}, "structure": {"cell": {"a": 6.742, "b": 11.831, "c": 11.839, "alpha": 119.27, "beta": 90.18, "gamma": 106.04}, "sites": [["Rb", "2i", 0.2319, 0.4901, 0.2889], ["Ca", "1a", 0, 0, 0], ["Ca", "1f", 0.5, 0, 0.5], ["Fe", "2i", 0.1282, 0.2548, 0.7953], ["Fe", "2i", 0.3795, 0.7481, 0.7116], ["Br", "2i", 0.2356, 0.1709, 0.2564], ["Br", "2i", 0.2431, 0.4914, 0.9129], ["Br", "2i", 0.2434, 0.8208, 0.238], ["Br", "2i", 0.2438, 0.8208, 0.5709], ["Br", "2i", 0.2468, 0.1817, 0.5898], ["Br", "2i", 0.2486, 0.8233, 0.922], ["Br", "2i", 0.253, 0.5015, 0.59], ["Br", "2i", 0.274, 0.1798, 0.9184]], "relaxed_in": "r²SCAN+U+rVV10 (U = 2.5 eV on Fe)", "starting_structure": "a calculated one from the Alexandria database"}, "ground_state": {"method": "r²SCAN+U+rVV10", "program": "dft", "energy_above_hull_meV_per_atom": 55, "magnetic_order": "antiferromagnetic", "kind_of_order_is_decided_in_this_method": false}, "notes_on_the_results": {"notes": ["Every transition is moved up by 0.62 eV, which makes the least direct gap 1.49 eV, as in HSE06. That is also its band gap, to within 0.02 eV.", "The transition across r²SCAN+U+rVV10's least direct gap is forbidden or nearly so: its Kane energy 2|p|²/m is under 0.01 eV. No transition at that point up to 3.0 eV higher has a mean Kane energy of 1 eV.", "Direct absorption that is under 1 per μm, but can still matter in a thick piece, begins at the least direct gap of 1.49 eV.", "Some polarisation reaches 1 per μm at 1.64 eV, but from 1.67 to 2.30 eV none does, and only at 2.45 eV do they all. The first polarisation lies at 39° from c and the last at 31° from a, 33° apart. In between, the strongest absorption falls back to 0.00 per μm, at 1.99 eV.", "Up to 8 eV, the mean ε₂, smoothed by 0.1 eV, has peaks of 1.6 at 3.3 eV, 1.1 at 5.4 eV and 2.5 at 6.3 eV.", "The mean index rises by 0.1446 from 656 to 486 nm, for an Abbe number of 6.8, which doesn't count, since the crystal absorbs at or near those wavelengths.", "Sunlight (AM1.5G) offers 30.0 mA/cm² above the band gap of 1.47 eV, of which a film 500 nm thick on a mirror, with no reflection at its front, absorbs 11.6. With only the radiative loss of a perfect absorber with that gap, a film's efficiency would be 12.3%.", "A weaker band lies below the main absorption, and the onset at 1 per μm may be either's.", "The remaining notes are on the crystal's structure and ground state.", "The crystal's relaxation began in space group P-3 with 12 atoms in the primitive cell, and didn't keep that symmetry.", "The magnetic order is undecided, since the lowest states are too close to rank with confidence.", "Against the structure on which the magnetic orders were first compared, the lowest one's relaxation strains the crystal by up to 1.4% and shifts atoms by up to 0.53 Å."]}, "run_times": {"this_property": ["HSE06 single point with band energies (48 atoms, 4 k-points, bands at 3 k-points, spin-polarised): 2.7 min on 32 vCPUs (Intel Xeon).", "r²SCAN+U+rVV10 single point with independent-particle optics (48 atoms, 48 k-points, 542 bands, k·p interpolation between the k-points, spin-polarised): 14 min on 16 vCPUs (Intel Xeon).", "r²SCAN+U+rVV10 single point with independent-particle optics (48 atoms, 48 k-points, 1 k-point for the optics, 137 empty bands, spin-polarised): 10 min on 16 vCPUs (AMD EPYC).", "Together these used 7.9 vCPU-hours."]}}